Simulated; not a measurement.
{"material": "amorphous Si₇₀Ba₂₀Y₁₀ oxynitride with 16% N", "nominal_atomic_percent": {"Ba": 7.63, "N": 9.89, "O": 51.94, "Si": 26.71, "Y": 3.82}, "how_its_cells_were_made": "The learned potential PET-MAD-S 1.6 cooled 6 melts of about 101 atoms (starting temperature 3900 to 4200 K) at 87 to 93 K/ps, with its pressure corrected to DFT's, to 45% of their starting temperature, and then to 300 K in a few ps. VASP, in r²SCAN+rVV10 without spin, then relaxed each glass's atoms and volume at 0 K. Springs kept the hot anions from pairing. So fast a quench leaves more disorder than a real glass has, and the composition may really crystallise or unmix.", "cell": "Number 4 of 6. One cell's values scatter about the glass's.", "atoms_in_the_cell": {"Ba": 8, "N": 10, "O": 53, "Si": 27, "Y": 4}, "structure": {"method": "A learned potential's quench, last relaxed in r²SCAN+rVV10 by our DFT code.", "cubic_cell_side_angstrom": 11.42, "positions_angstrom": {"Ba": [[0.5, 5.73, 9.07], [6.06, 6.57, 5.9], [6.34, 6.57, 10.07], [7.64, 9.85, 3.65], [2.77, 8.9, 9.22], [10.76, 6.8, 4.17], [3.07, 1.41, 2.32], [7.25, 10.2, 8.93]], "N": [[4.96, 3.53, 2.06], [10.26, 4.42, 5.23], [7.95, 4.24, 6.23], [10.5, 1.53, 5.98], [0.32, 11.15, 0.69], [0.79, 2.46, 4.48], [9.13, 2.65, 3.86], [5.74, 2.39, 6.45], [7.31, 1.95, 1.82], [3.41, 2.51, 5.05]], "O": [[6.92, 3.52, 8.6], [1.39, 1.78, 7.24], [1.33, 11.28, 5.36], [4.7, 2.09, 9.17], [5.17, 9.69, 1.95], [9.72, 8.68, 8.18], [10.12, 4.03, 8.05], [0.75, 8.33, 2.0], [8.49, 5.49, 3.59], [4.6, 5.83, 0.72], [7.1, 10.83, 0.49], [4.17, 5.13, 7.33], [9.48, 9.58, 1.48], [2.13, 4.33, 3.24], [6.11, 6.64, 3.26], [2.69, 10.17, 2.86], [10.04, 0.77, 10.1], [6.8, 3.73, 3.95], [0.48, 9.4, 7.02], [9.96, 2.91, 1.38], [8.21, 11.19, 5.56], [1.94, 4.55, 5.99], [5.51, 9.36, 7.02], [0.39, 5.91, 1.46], [5.02, 9.59, 10.61], [10.39, 7.57, 0.13], [4.74, 9.29, 4.43], [2.15, 6.86, 7.41], [5.07, 0.57, 0.68], [7.93, 8.35, 10.93], [0.21, 10.22, 9.44], [9.92, 11.18, 7.64], [3.38, 7.76, 2.57], [3.0, 9.57, 6.46], [5.81, 3.95, 10.8], [5.53, 1.43, 3.74], [6.95, 1.6, 10.47], [4.49, 0.12, 5.7], [0.12, 3.5, 10.53], [8.38, 7.4, 1.98], [7.52, 7.42, 7.92], [9.83, 6.33, 7.07], [1.27, 8.79, 4.56], [8.3, 1.72, 7.39], [1.18, 1.2, 9.93], [9.46, 0.47, 2.32], [2.17, 2.8, 0.47], [2.28, 3.6, 9.22], [1.48, 7.46, 10.89], [11.35, 10.43, 3.17], [8.74, 8.14, 5.59], [3.61, 6.34, 5.07], [7.08, 5.2, 1.22]], "Si": [[4.01, 9.13, 2.97], [9.01, 8.24, 0.67], [0.81, 1.32, 5.82], [4.52, 9.97, 5.95], [1.21, 9.45, 3.04], [5.48, 10.36, 0.5], [0.02, 0.12, 10.55], [1.52, 9.76, 5.85], [6.15, 2.71, 2.89], [1.59, 2.77, 10.39], [9.0, 2.03, 2.27], [4.86, 1.67, 5.25], [7.43, 6.16, 2.5], [0.5, 7.33, 0.71], [6.7, 1.03, 0.54], [10.54, 2.81, 4.8], [9.13, 0.64, 6.45], [8.88, 7.69, 7.13], [2.15, 3.54, 4.67], [10.79, 9.89, 8.09], [10.55, 10.82, 1.76], [6.01, 2.74, 9.73], [8.34, 4.07, 4.49], [5.54, 4.54, 0.87], [9.55, 4.73, 6.74], [2.96, 5.83, 6.47], [7.14, 2.93, 7.08]], "Y": [[3.54, 2.99, 7.53], [10.78, 2.08, 8.55], [3.9, 5.75, 2.9], [0.43, 3.82, 1.38]]}}, "density": {"method": "The volume that VASP's r²SCAN+rVV10 gave after the learned potential's quench.", "known_error": "It was 4% from the measured density (root mean square) in 45 oxide glasses and dense films.", "g_per_cm3": 3.57}, "thermal_conductivity": {"method": "Calculated by the harmonic theory of Allen and Feldman, in r²SCAN+rVV10 without spin, by our plane-wave PAW DFT code. That relaxed the cell's atoms again at its volume, to 0.003 eV/Å, and found its force constants by perturbation theory, at 500 eV and Γ. They were interpolated to 4×4×4 wavevectors, with the long-ranged forces of the Born charges. A mode's diffusivity sums its couplings to the others by the heat flux, and we gave that sum's delta function a Gaussian's standard deviation of 1.3 meV, which is four spacings of the lower half of the modes. The modes have Bose–Einstein statistics, and the structure is frozen at every temperature. Anharmonicity, the long free paths of sound waves, any electrons' heat and a film's interfaces are left out.", "known_error": "It usually reads low, and it failed its check on films. For about 55 bulk oxide glasses at room temperature, it gave a median 0.8 of the measured value, and 0.65 to 1.1 for eight in ten. About a quarter of those were measured as diffusivities, which we multiplied by our own heat capacities. For 19 oxide and nitride films the median was 0.8 too, but that range was 0.5 to 1.6, and it predicted the changes between one laboratory's films no better than assuming none. In–Zn and In–Ga–Zn oxides read 0.45 to 0.75, and no oxide of Hf or Zr could be checked. Other temperatures are nearly unchecked, and the cold values can be much lower still, as Si₃N₄'s was at 100 K.", "at_300_k_w_per_m_k": 0.649, "along_x_y_and_z_at_300_k_w_per_m_k": [0.638, 0.657, 0.652], "by_temperature_w_per_m_k": {"100 K": 0.337, "150 K": 0.457, "200 K": 0.542, "250 K": 0.603, "300 K": 0.649, "400 K": 0.711, "500 K": 0.749, "600 K": 0.773}}, "dielectric_response": {"method": "Perturbation theory in r²SCAN+rVV10 by our DFT code, on a shifted 2×2×2 mesh, with the ions' part from the harmonic modes at Γ. One soft mode can dominate that part in a cell.", "known_error": "These weren't themselves checked against measurements. In 356 oxide cells both constants were a median 2% above those of a method in VASP, whose static constant erred by about 25% against measured oxides. That one was 1.6 to 1.8 times too high for five of nine films with much La or Zr, and only 0.4 to 0.6 of the four highest measured constants, those of Nb₂O₅, SrTa₂O₆, LaLuO₃ and a bismuth borate.", "electronic_dielectric_constant": 2.86, "static_dielectric_constant": 10.0, "mean_born_charges_e": {"Ba": 2.67, "N": -2.18, "O": -1.86, "Si": 3.14, "Y": 3.53}}, "run_times": ["r²SCAN+rVV10 relaxation, perturbation theory with a field and Allen–Feldman sums in our DFT code (102 atoms): 524 s on 16 vCPUs (AMD EPYC)."]}